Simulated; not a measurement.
{"title": "Selective deposition: Hf(NMe₂)₄ [tetrakis(dimethylamido)hafnium] on a layer of the inhibitor Hhfac [hexafluoroacetylacetone (enol)] on bare W(110)", "layer": {"each_molecule_binds_by": "Hhfac → C₅HO₂F₆* + ½ H₂", "molecules_in_the_full_cell": 3, "molecules_per_nm2": 2.0, "note": "The layer is taken as given here, whether or not it would form and last at a process's temperature."}, "notation": "A star marks what is bound to the surface, and an inhibitor's group is written as its formula in square brackets.", "series": [{"series": "Selective deposition: Hf(NMe₂)₄ [tetrakis(dimethylamido)hafnium] on a layer of Hhfac [hexafluoroacetylacetone (enol)] on each surface", "what_changes": "the surface"}, {"series": "Selective deposition: each precursor on a layer of Hhfac [hexafluoroacetylacetone (enol)] on bare W(110)", "what_changes": "the precursor"}, {"series": "Selective deposition: Hf(NMe₂)₄ [tetrakis(dimethylamido)hafnium] on a layer of each inhibitor on bare W(110)", "what_changes": "the inhibitor"}], "method": {"slab": "The slab was cut from the bulk crystal, with 4 atomic layers. The lowest 2 are held at the bulk's places. Its pattern was then repeated in a wider cell. Learned potentials proposed the layer's packing. For this record DFT relaxed all but the 42 held atoms of the slab's 126 (W₈₄C₁₅H₃O₆F₁₈), in a periodic cell of 12.94 by 12.94 Å at 118° (1.48 nm²) that is 30 Å high. Those atoms and that height are the full layer's.", "dft": "Plane-wave PAW DFT, with a cutoff of 570 eV (around which the plane waves fade out), a 2×2 mesh of k-points shifted from Γ by 0.5 and 0.5 of a step, Gaussian smearing of 0.2 eV and a dipole correction. Each gas is one molecule in a box, at the same cutoff. Structures were converged on r²SCAN+rVV10's own forces, to 0.05 eV/Å, or at worst 0.1, unless a doubt says otherwise, by our optimiser, in which a learned potential only chooses the next point. Each energy is then a single point with a search for lower electronic states, magnetic ones included. The values in optB88-vdW and rev-vdW-DF2 are such single points on r²SCAN+rVV10's structures, and not those methods' own minima or saddles.", "search": "The structures were proposed by the potential PET-MAD (PET-MAD-S 1.6, learned from r²SCAN without spin), with D3(BJ) added. For binding, the whole precursor was dropped on the layer from up to 32 starts, and the lowest were briefly annealed with the layer. A reaction's own start counts as bound too, unless the potential's way in to it has a hump that would hinder it. A lower start behind such a hump is noted, or listed as a reaction if it binds by over 1.8 eV. Each search's energies count from the lowest, in DFT, of a few forms of the layer alone, among them any lower one that it had itself made. These reactions were searched, unless a note says otherwise: the sort that is fastest on the clean face and up to two others, at the roomiest places that the layer leaves, and the likeliest of a few sorts of attack on the inhibitor. For each, the precursor was lowered into the layer from up to 32 starts, held with its bonds half made, and annealed. The lowest structures were climbed to saddles, or scanned along those bonds. Where the top was low, the precursor was also drawn back out by stages, to look for a higher point on its way in. DFT then converged the best path's top and its products, but didn't follow the path between them. A saddle has a negative curvature in DFT along the reacting bonds, and may have soft unstable motions besides. Where none was reached, the top is a structure that springs held, without the springs' energy, which can lie above or below the true saddle. Where the way in has a top too, the values are for the one whose free energy at 500 K is estimated to be higher, and each rate takes whichever is higher by its own method and temperature. A second learned potential also annealed some of the best structures, and its structure is used where DFT found that clearly lower. A lower pose or path, or another reaction altogether, may exist.", "states": "All of these are r²SCAN+rVV10's, unless a key names another method. An atom's number is its place in the cell, and a bonded neighbour is any atom within about 1.3 times the sum of the covalent radii, which at a saddle can be a mere contact. Energies count from the surface before the step, with any arriving gas far away. The dipole is the whole cell's, and is positive where its positive end is on top. The room above a site is the mean distance to the inhibitors' nearest heavy atom from points 1.5, 3 and 4.5 Å above it, each counted up to 6 Å. Positions are those of the precursor and the atoms that hold it, with the vacuum along +z.", "rates": "Rates are by transition-state theory, from each named method's energies on r²SCAN+rVV10's structures, with a value for each temperature. The spread is the range of the methods' logarithms. rev-vdW-DF2 and optB88-vdW are close kin, so their agreement shows little. Gases are ideal, with their translation, rigid rotation, symmetry number and spin. Estimated vibrations come from a rule of ours, which turns a gas's rigid motions into soft vibrations and is fitted to calculated ones, so their prefactors are only typical ones. On 919 calculated states, most of them outside that fit, it misses the free energy's thermal part by 12% on average (about 13-fold in a rate at 280 °C), and by far more with bulky ligands, so it's shifted to match a like calculated state where there is one. For a bulky precursor that is bonded or reacting on an insulator's layer, that shift instead comes from fits of ours to how tightly its structure is held, made on about 4,000 calculated states. With each face left out in turn, they miss those states' thermal part by 5% on average (about threefold in a rate at 250 °C). They're less sure in the most crowded states, and at a top that is no saddle. On a conductor's layer the same fits are used, and are less sure, since they were made on insulators. They're corrected there by half of their mean miss on the clean face, for that precursor or else for others. Every site is taken to cover 0.2 nm², to match the calculated one, to ignore its neighbours and to trap each molecule that strikes it while it's empty. Desorption follows from that by detailed balance. “At once” marks a constant over kT/h, about 10¹³ s⁻¹, where this theory fails and no spread is given. A reaction's rate is how fast an unreacted site is converted for good, if that were its only reaction. A product can fall back until its by-product leaves, or until a further step uses it up, which is assumed to take a second. Only the time that a site spends unreacted is counted, so a rate can exceed that step's. An H atom that splits off an arriving molecule on a metal is assumed not to return. The rate includes the wait for a molecule, so it can't exceed the collisions, and methods that all reach that limit may still differ on the barrier. Tunnelling, other conformers and a weakly bound molecule's free gliding are left out, so the spread isn't the whole error. These are single steps on an ideal face, and not rates of growth."}, "known_errors": ["This method's transition states missed our check against measurements: r²SCAN+rVV10 put 18 of 19, mostly of small molecules on silicon and metals, lower against the gas than experiments do, and was off by 0.38 eV on average (76% of their mean size, or 3.7 decades in a rate at 250 °C), and rev-vdW-DF2 by 0.30 eV (59%). A second check judged r²SCAN+rVV10's mean errors by pass marks that we fixed beforehand. Its measurements are mostly of small molecules, and its desorptions mostly of weakly bound ones, near 200 K. The 55 free-energy barriers to desorption from metals were 22% off, mostly too high, which passes, but is no better than guessing one value for all (rev-vdW-DF2 was 30% off, mostly too low, and misses). Without Au and Ag r²SCAN+rVV10's error is 32%, which would miss. The 31 on bare oxides and graphite were 18% off, which passes (rev-vdW-DF2 was 29% off, and misses). The 20 prefactors of desorption were 1.5 decades off, mostly too high, which only just passes, but is no better than guessing one value for all. The 16 free-energy barriers to a first reaction on metals were 26% off, mostly too low, which misses (rev-vdW-DF2 was 26% off, mostly too low, and misses). The 14 free-energy barriers to a layer's decomposition on metals were 51% off, mostly too high, which misses, and is no better than guessing one value for all (rev-vdW-DF2 was 50% off, and misses). The worst was four times too high, in a perfect layer that left its fragments no free site, and 3 more layers gave no value. The 10 chances that a precursor reacts at a collision were 4.2 decades off, too high in 8, which misses, and is no better than guessing one value for all (rev-vdW-DF2 was 4.0 decades off, too high in 8, and misses). About half of those references are our estimates from the dose that saturates a face, whereas the calculation is for its best site. The 12 chances that H₂ or CH₄ reacts at a collision with a metal were 1.6 decades off, too high in 12, which passes (rev-vdW-DF2 was 1.0 decades off, too high in 10, and passes). The 43 full layers' densities were 27% off, which misses. On metals the outcome was right for 42 of 43 molecules that react on heating, and 18 of 27 that leave whole, which misses. Another 5 of its slowest cases hadn't ended. No rate was checked for a precursor of Mo, Ru or Hf, on a native oxide, or for any precursor on a layer.", "The layer is one packing in a small periodic cell, on an ideal slab, and a missing molecule repeats in every cell. A real layer has a range of gaps, and boundaries and dirt, and can spread aside to make room. A co-reactant can also change it, as by hydrolysing a silane's remaining ligands. So these numbers don't say whether a real film grows. No barrier in a layer has been checked against a measurement.", "Forty cases on layers were searched again, from another seed and with twice the effort. In r²SCAN+rVV10, 76 bound states moved by 0.06 eV on average (5% of the binding), and three were lower by 0.2 to 0.9 eV. 126 reactions' tops moved by 0.15 eV (13% of their mean distance from the gas's level): 12 were lower by 0.2 to 1.3 eV, and 14 higher by 0.2 to 1.0. So the fastest rate at 250 °C moved over a hundredfold on 17 of 75 faces. Both searches share their potentials and their rules for sites, and can miss the same path.", "Outside the rates, energies are electronic ones, extrapolated to no smearing, with no zero-point, thermal or entropy terms and no spin–orbit coupling. They hold for this slab and coverage, and the slab's size wasn't varied for this case.", "These are calculated steps on ideal slabs, and no forecast of whether or where a film grows, even where the methods agree. A rule that we built on such steps called 22 of 50 published cases of selective deposition rightly (44%), where always saying “no selectivity” gets 25."], "on_the_full_layer": {"the_layer_alone": {"room_above_the_roomiest_site_Å": 3.0, "work_function_eV": 5.25, "dipole_e_Å": -0.16}, "binding": {"value": {"quantity": "adsorption energy of the whole precursor, which is negative where it binds", "eV": {"r²SCAN+rVV10": -1.08, "optB88-vdW": -1.19, "rev-vdW-DF2": -0.84}, "agreement": "The slab's 3 methods with dispersion agree on the sign, and span 0.35 eV, or 32% of r²SCAN+rVV10's value."}, "held_by": "no bond or hydrogen bond, going by distances", "shortest_distances_Å": {"its H to the face's W": 2.3}, "height_of_its_Hf_above_the_undisturbed_layer's_highest_heavy_atom_Å": 1.7, "bader_charge_of_the_bound_molecule_e": 0.27}, "reactions": [{"sort": "scission of one of its C–H bonds", "equation": "Hf(NMe₂)₄ → C₈H₂₃HfN₄* + H*, by C–H scission", "outcome": "DFT converged a saddle, which in the learned potential leads from the whole precursor to the products.", "doubts": ["Some of these results are doubtful; see the notes after them."], "values": [{"quantity": "energy of the saddle, from the layer and the gas apart", "eV": {"r²SCAN+rVV10": -0.58, "optB88-vdW": -0.66, "rev-vdW-DF2": -0.31}, "agreement": "The slab's 3 methods with dispersion agree on the sign, and span 0.35 eV, or 60% of r²SCAN+rVV10's value."}, {"quantity": "barrier, from the bound precursor to the saddle", "eV": {"r²SCAN+rVV10": 0.5, "optB88-vdW": 0.53, "rev-vdW-DF2": 0.53}, "agreement": "The slab's 3 methods with dispersion span 0.03 eV, or 6% of r²SCAN+rVV10's value."}, {"quantity": "that top less the same reaction's on the clean face, each from its own reactants apart, in its own cell and at its own best site, which needn't be the same one", "eV": {"r²SCAN+rVV10": 3.04, "optB88-vdW": 2.27, "rev-vdW-DF2": 2.73}, "agreement": "The slab's 3 methods with dispersion agree on the sign, and span 0.77 eV, or 25% of r²SCAN+rVV10's value."}, {"quantity": "reaction energy with all the products on the surface, from the layer and the gas apart", "eV": {"r²SCAN+rVV10": -1.47, "optB88-vdW": -1.58, "rev-vdW-DF2": -1.23}, "agreement": "The slab's 3 methods with dispersion agree on the sign, and span 0.35 eV, or 24% of r²SCAN+rVV10's value."}], "states": [{"state": "the reaction's top", "energy_eV": -0.58, "lengths_Å": {"C128–H131": 1.53, "H131–W66": 1.92, "C128–W66": 2.97}, "height_of_its_Hf_above_the_undisturbed_layer's_highest_heavy_atom_Å": 1.4, "bonded_neighbours_Å": {"W66": "H131 1.92, 10 W at 2.66 to 3.13", "C128": "H133 1.08, H132 1.09, N129 1.33", "H131": "W66 1.92"}, "bader_charges_e": {"W66": 0.17, "C128": 0.55, "H131": -0.25}, "work_function_eV": 4.17, "dipole_e_Å": 0.72}, {"state": "the products on the surface", "energy_eV": -1.47, "lengths_Å": {"C128–H131": 4.69, "H131–W66": 1.9, "C128–W66": 4.51}, "height_of_its_Hf_above_the_undisturbed_layer's_highest_heavy_atom_Å": 2.0, "bonded_neighbours_Å": {"W66": "H131 1.90, 10 W at 2.63 to 3.11", "C128": "H133 1.09, H132 1.10, N129 1.27", "H131": "W66 1.90, W82 2.01, W78 2.03"}, "bader_charges_e": {"W66": 0.17, "C128": 0.75, "H131": -0.48}, "work_function_eV": 3.32, "dipole_e_Å": 1.41}], "positions_Å": {"the reaction's top": "W66 -0.60 8.22 12.64; F91 -4.67 8.40 16.97; Hf127 -2.55 8.14 18.39; C128 -0.86 8.08 15.60; N129 -1.72 8.70 16.41; C130 -1.67 10.16 16.31; H131 -1.45 7.63 14.27; H132 -0.06 8.70 15.18; H133 -0.58 7.06 15.83; H134 -1.59 10.47 15.25; H135 -0.80 10.56 16.83; H136 -2.58 10.61 16.70; C137 -2.69 5.19 19.29; N138 -3.43 6.35 18.82; C139 -4.85 6.04 18.83; H140 -2.90 4.31 18.66; H141 -1.61 5.37 19.27; H142 -2.96 4.93 20.32; H143 -5.46 6.89 18.56; H144 -5.16 5.71 19.83; H145 -5.08 5.22 18.14; C146 0.22 7.14 18.67; N147 -0.75 8.03 19.28; C148 -0.19 8.74 20.41; H149 -0.24 6.53 17.89; H150 0.65 6.44 19.40; H151 1.05 7.70 18.20; H152 -0.94 9.37 20.88; H153 0.19 8.05 21.16; H154 0.66 9.38 20.10; C155 -2.75 10.93 19.50; N156 -3.45 9.67 19.32; C157 -4.80 9.73 19.83; H158 -1.72 10.86 19.12; H159 -3.25 11.75 18.98; H160 -2.68 11.19 20.57; H161 -5.31 8.77 19.71; H162 -4.81 9.98 20.90; H163 -5.39 10.49 19.31"}, "notes_on_the_results": {"doubts": ["Its product has a HfC₈H₂₃N₄ with no bond to the face or the layer. Whether that would stay wasn't calculated.", "The search moved inhibitors by up to 1.9 Å across the face, and the energies include that. No barrier to those moves was calculated, so the layer may block more than this shows."]}}], "not_searched": ["No further reaction was searched, since in the learned potential the precursor reacts freely with the face itself."], "rates": {"celsius": [150, 250, 350], "gas_pressure_Pa": 10, "log10_collisions_with_a_site_per_second": [4.1, 4.1, 4.0], "the_whole_molecule": {"vibrations": "estimated", "entropy_of_adsorption_J_per_mol_K_at_250_C_and_1_bar": -215, "desorption": {"log10_prefactor_per_second_at_250_C": 19.1, "arrhenius_activation_energy_eV_at_250_C": {"r²SCAN+rVV10": 0.97, "rev-vdW-DF2": 0.72, "optB88-vdW": 1.08}, "log10_rate_constant_per_second": {"r²SCAN+rVV10": [7.6, 9.8, 11.3], "rev-vdW-DF2": [10.5, 12.1, "at once"], "optB88-vdW": [6.3, 8.7, 10.4], "spread": [4.2, 3.4, null]}}, "log10_share_of_sites_taken_if_it_did_not_react": {"r²SCAN+rVV10": [-3.4, -5.7, -7.2], "rev-vdW-DF2": [-6.3, -8.0, -9.2], "optB88-vdW": [-2.1, -4.6, -6.3], "spread": [4.2, 3.4, 2.9]}}, "reactions": [{"equation": "Hf(NMe₂)₄ → C₈H₂₃HfN₄* + H*, by C–H scission", "note": "By r²SCAN+rVV10 at 150 °C its H could return within a second, so its rate holds only if that H is carried off.", "vibrations": "estimated", "over_its_transition_state_from_the_bound_molecule": {"log10_prefactor_per_second_at_250_C": 10.8, "arrhenius_activation_energy_eV_at_250_C": {"r²SCAN+rVV10": 0.33, "rev-vdW-DF2": 0.36, "optB88-vdW": 0.36}, "log10_rate_constant_per_second": {"r²SCAN+rVV10": [6.9, 7.6, 8.2], "rev-vdW-DF2": [6.6, 7.4, 7.9], "optB88-vdW": [6.6, 7.4, 7.9], "spread": [0.3, 0.2, 0.3]}}, "log10_reverse_rate_constant_per_second": {"r²SCAN+rVV10": [0.6, 2.7, 4.1], "rev-vdW-DF2": [0.2, 2.4, 3.9], "optB88-vdW": [0.2, 2.4, 3.9], "spread": [0.4, 0.3, 0.2]}, "log10_chance_that_a_colliding_molecule_reacts_before_it_leaves": {"r²SCAN+rVV10": [-0.8, -2.2, -3.1], "rev-vdW-DF2": [-3.9, -4.8, -5.3], "optB88-vdW": [-0.2, -1.4, -2.5], "spread": [3.7, 3.4, 2.8]}, "log10_rate_per_site_per_second": {"r²SCAN+rVV10": [3.4, 1.9, 0.9], "rev-vdW-DF2": [0.2, -0.7, -1.3], "optB88-vdW": [4.0, 2.7, 1.6], "spread": [3.8, 3.4, 2.9]}}]}}, "on_the_layer_with_one_molecule_missing": {"the_layer_alone": {"room_above_the_roomiest_site_Å": 3.3, "work_function_eV": 5.17, "dipole_e_Å": -0.11}, "binding": {"value": {"quantity": "adsorption energy of the whole precursor, which is negative where it binds", "eV": {"r²SCAN+rVV10": -1.44, "optB88-vdW": -1.47, "rev-vdW-DF2": -1.17}, "agreement": "The slab's 3 methods with dispersion agree on the sign, and span 0.30 eV, or 21% of r²SCAN+rVV10's value."}, "held_by": "no bond or hydrogen bond, going by distances", "shortest_distances_Å": {"its H to the face's W": 2.07}, "height_of_its_Hf_above_the_undisturbed_layer's_highest_heavy_atom_Å": 1.1, "bader_charge_of_the_bound_molecule_e": 0.18}, "reactions": [{"sort": "scission of one of its C–H bonds", "equation": "Hf(NMe₂)₄ → C₈H₂₃HfN₄* + H*, by C–H scission", "outcome": "DFT converged a saddle, which in the learned potential leads from the whole precursor to the products. On the way in between the inhibitors, the potential found no hump that lay above both its own top of the reaction and a level 1.1 eV under the gas.", "values": [{"quantity": "energy of the saddle, from the layer and the gas apart", "eV": {"r²SCAN+rVV10": -1.12, "optB88-vdW": -0.76, "rev-vdW-DF2": -0.62}, "agreement": "The slab's 3 methods with dispersion agree on the sign, and span 0.50 eV, or 45% of r²SCAN+rVV10's value."}, {"quantity": "barrier, from the bound precursor to the saddle", "eV": {"r²SCAN+rVV10": 0.32, "optB88-vdW": 0.71, "rev-vdW-DF2": 0.55}, "agreement": "The slab's 3 methods with dispersion span 0.39 eV, or 122% of r²SCAN+rVV10's value."}, {"quantity": "that top less the same reaction's on the clean face, each from its own reactants apart, in its own cell and at its own best site, which needn't be the same one", "eV": {"r²SCAN+rVV10": 2.5, "optB88-vdW": 2.17, "rev-vdW-DF2": 2.42}, "agreement": "The slab's 3 methods with dispersion agree on the sign, and span 0.33 eV, or 13% of r²SCAN+rVV10's value."}, {"quantity": "reaction energy with all the products on the surface, from the layer and the gas apart", "eV": {"r²SCAN+rVV10": -2.87, "optB88-vdW": -2.43, "rev-vdW-DF2": -2.28}, "agreement": "The slab's 3 methods with dispersion agree on the sign, and span 0.59 eV, or 21% of r²SCAN+rVV10's value."}], "states": [{"state": "the reaction's top", "energy_eV": -1.12, "lengths_Å": {"C143–H149": 1.21, "H149–W76": 1.91, "C143–W76": 2.54}, "height_of_its_Hf_above_the_undisturbed_layer's_highest_heavy_atom_Å": -0.1, "bonded_neighbours_Å": {"W76": "H149 1.91, C143 2.54, 10 W at 2.67 to 3.16", "C143": "H148 1.12, H149 1.21, H147 1.32, N142 1.47, W72 2.42, W76 2.54, Hf113 2.76", "H149": "C143 1.21, W76 1.91"}, "bader_charges_e": {"W76": 0.11, "C143": 0.04, "H149": -0.06}, "work_function_eV": 3.85, "dipole_e_Å": 0.98}, {"state": "the products on the surface", "energy_eV": -2.87, "lengths_Å": {"C143–H149": 3.03, "H149–W76": 1.88, "C143–W76": 2.44}, "height_of_its_Hf_above_the_undisturbed_layer's_highest_heavy_atom_Å": -0.2, "bonded_neighbours_Å": {"W76": "H149 1.88, C143 2.44, 10 W at 2.70 to 3.19", "C143": "H148 1.12, H147 1.12, N142 1.49, W72 2.29, W76 2.44, W73 2.50, Hf113 2.80", "H149": "W81 1.87, W76 1.88"}, "bader_charges_e": {"W76": 0.31, "C143": -0.23, "H149": -0.47}, "work_function_eV": 3.92, "dipole_e_Å": 0.93}], "positions_Å": {"the reaction's top": "W68 5.00 2.17 12.64; W72 7.75 0.55 12.65; W73 7.56 3.30 12.75; W76 10.23 1.62 12.61; Hf113 7.24 2.27 16.86; C114 5.48 4.67 17.76; N115 6.76 3.99 17.79; C116 7.69 4.66 18.68; H117 5.57 5.67 17.32; H118 5.07 4.78 18.77; H119 4.76 4.11 17.16; H120 7.30 4.69 19.71; H121 8.66 4.15 18.71; H122 7.86 5.70 18.36; C123 5.03 -0.13 16.68; N124 5.58 1.19 16.45; C125 4.75 1.98 15.59; H126 5.62 -0.66 17.42; H127 5.04 -0.72 15.75; H128 3.99 -0.07 17.02; H129 5.17 2.98 15.39; H130 4.63 1.42 14.59; H131 3.73 2.10 15.95; C132 7.71 0.78 19.16; N133 8.52 1.37 18.11; C134 9.94 1.26 18.37; H135 6.64 0.96 18.98; H136 7.84 -0.31 19.22; H137 7.94 1.21 20.14; H138 10.52 1.66 17.55; H139 10.24 0.21 18.50; H140 10.22 1.80 19.29; C141 9.14 3.72 15.50; N142 8.13 2.83 14.91; C143 8.72 1.51 14.65; H144 9.54 3.33 16.46; H145 8.74 4.71 15.66; H146 10.07 3.77 14.87; H147 7.68 0.72 14.46; H148 8.91 0.95 15.60; H149 9.91 1.66 14.49"}}], "not_searched": ["No further reaction was searched, since in the learned potential the precursor reacts freely with the face itself."], "rates": {"celsius": [150, 250, 350], "gas_pressure_Pa": 10, "log10_collisions_with_a_site_per_second": [4.1, 4.1, 4.0], "the_whole_molecule": {"vibrations": "estimated", "entropy_of_adsorption_J_per_mol_K_at_250_C_and_1_bar": -229, "desorption": {"log10_prefactor_per_second_at_250_C": 19.8, "arrhenius_activation_energy_eV_at_250_C": {"r²SCAN+rVV10": 1.44, "rev-vdW-DF2": 1.18, "optB88-vdW": 1.47}, "log10_rate_constant_per_second": {"r²SCAN+rVV10": [2.6, 5.9, 8.2], "rev-vdW-DF2": [5.8, 8.5, 10.3], "optB88-vdW": [2.3, 5.7, 8.0], "spread": [3.5, 2.8, 2.3]}}, "log10_share_of_sites_taken_if_it_did_not_react": {"r²SCAN+rVV10": [0.0, -1.9, -4.1], "rev-vdW-DF2": [-1.7, -4.4, -6.3], "optB88-vdW": [0.0, -1.6, -3.9], "spread": [1.7, 2.8, 2.4]}}, "reactions": [{"equation": "Hf(NMe₂)₄ → C₈H₂₃HfN₄* + H*, by C–H scission", "vibrations": "estimated", "over_its_transition_state_from_the_bound_molecule": {"log10_prefactor_per_second_at_250_C": 11.1, "arrhenius_activation_energy_eV_at_250_C": {"r²SCAN+rVV10": 0.22, "rev-vdW-DF2": 0.44, "optB88-vdW": 0.6}, "log10_rate_constant_per_second": {"r²SCAN+rVV10": [8.5, 9.0, 9.3], "rev-vdW-DF2": [5.8, 6.8, 7.5], "optB88-vdW": [3.9, 5.3, 6.2], "spread": [4.6, 3.7, 3.1]}}, "log10_reverse_rate_constant_per_second": {"r²SCAN+rVV10": [-7.2, -3.3, -0.7], "rev-vdW-DF2": [-6.0, -2.4, 0.1], "optB88-vdW": [-6.2, -2.5, 0.0], "spread": [1.2, 0.9, 0.8]}, "log10_chance_that_a_colliding_molecule_reacts_before_it_leaves": {"r²SCAN+rVV10": [0.0, 0.0, 0.0], "rev-vdW-DF2": [-0.3, -1.7, -2.8], "optB88-vdW": [0.0, -0.6, -1.7], "spread": [0.3, 1.7, 2.8]}, "log10_rate_per_site_per_second": {"r²SCAN+rVV10": [4.1, 4.1, 4.0], "rev-vdW-DF2": [3.8, 2.4, 1.2], "optB88-vdW": [3.7, 3.5, 2.3], "spread": [0.4, 1.7, 2.8]}}]}}, "run_times": ["annealing of the layer with the learned potential PET-MAD and D3(BJ), 2 runs (112 to 126 atoms): 235 to 292 s each on 16 vCPUs (AMD EPYC, Intel Xeon).", "search for the precursor's poses on the layer with the learned potential PET-MAD and D3(BJ), 2 runs (149 to 163 atoms): 654 to 676 s each on 16 vCPUs (AMD EPYC).", "search for the precursor's reaction in the layer with the learned potential PET-MAD and D3(BJ), 2 runs (149 to 163 atoms): 2,179 to 2,438 s each on 16 vCPUs (AMD EPYC).", "r²SCAN+rVV10 relaxation of a molecule in the DFT code, with the learned potential PET-MAD choosing the steps (37 atoms): 141 s on 16 vCPUs (AMD EPYC).", "r²SCAN+rVV10 single point of a molecule in the DFT code, with a search for lower electronic states (37 atoms): 52 s on 16 vCPUs (AMD EPYC).", "r²SCAN+rVV10 relaxation, with the learned potential PET-MAD choosing the steps, 10 runs (112 to 163 atoms): 72 to 757 s each on 16 vCPUs (AMD EPYC, Intel Xeon).", "anneals by molecular dynamics, and relaxations with a learned potential, and not DFT, 6 runs (149 to 163 atoms): 124 to 170 s each on one shared H100.", "r²SCAN+rVV10 single point, with a search for lower electronic states, 8 runs (112 to 163 atoms): 1,134 to 2,552 s each on 16 vCPUs (AMD EPYC, Intel Xeon).", "r²SCAN+rVV10 search for a saddle in the DFT code, with the learned potential PET-MAD choosing the steps, 3 runs (149 to 163 atoms): 577 to 1,150 s each on 16 vCPUs (AMD EPYC).", "rev-vdW-DF2 single point, with a search for lower electronic states, 8 runs (112 to 163 atoms): 633 to 2,142 s each on 16 vCPUs (AMD EPYC, Intel Xeon).", "a run of the DFT code that needed more memory (126 atoms): 643 s on 16 vCPUs (AMD EPYC).", "optB88-vdW single point, with a search for lower electronic states (126 atoms): 2,281 s on 32 vCPUs (Intel Xeon).", "rev-vdW-DF2 single point of a molecule in the DFT code, with a search for lower electronic states (37 atoms): 38 s on 16 vCPUs (AMD EPYC).", "optB88-vdW single point of a molecule in the DFT code, with a search for lower electronic states (37 atoms): 36 s on 16 vCPUs (AMD EPYC).", "optB88-vdW single point, with a search for lower electronic states, 7 runs (112 to 163 atoms): 573 to 1,436 s each on 16 vCPUs (AMD EPYC, Intel Xeon)."]}